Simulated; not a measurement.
{"series": "infrared bands: on bare monoclinic HfO₂(-111): a precursor of Si dissociates at its bond to NMe₂", "what_changes": "the rest of the precursor", "about": "These values are gathered from the members' own records, and the series may have further members that aren't given here. A pair of members is compared in the methods that have both. The methods disagree on it if two put it in opposite orders, each by more than any stated margin, and it's otherwise too close to tell if one is within that margin. Signs are counted likewise. A percentage is null where the mean size is within the margin. Agreement between methods doesn't show that they're right.", "quantities": [{"quantity": "the harmonic wavenumber of the mean C–H stretch of CH₃ on M, after the step, in cm⁻¹", "methods_and_checks": ["Plane-wave PAW DFT on slabs in VASP 6.6.1, with each method's force constants at its own minimum, for the atoms around the named group alone. In the quantity's name, M stands for an added group's central atom, A for one of the face's own atoms other than C, N, O or a chalcogen, and Hal for a halogen. A mean is over r²SCAN+rVV10's modes of that motion, by our code's assignment, whatever their phase or intensity, so neither it nor a highest mode need be where a member's band peaks. The other methods' modes are matched to those. Anharmonicity, which these values lack, lowers a stretch of H by about 4%, or more if it's hydrogen-bonded. Against 27 measured bands of groups on oxides and nitrides, mostly as powders or films, r²SCAN+rVV10's wavenumbers (with anharmonicity for stretches of H, and otherwise harmonic) are a median 1.5% off, or 27 cm⁻¹, with 11 too high. 25 are within 6%, and the worst is 9% off. Of 24 differences of 20 cm⁻¹ or more between like bands, 19 have the right sign, and their median error is 60%. 2 more measured bands couldn't be matched with a calculated one. 1 hadn't finished, and couldn't turn the verdict. That missed our marks, which were a median of 2.5%, nine in ten within 6%, four signs in five, and differences to 50%."], "members": [{"member": "SiMe₂(NMe₂)₂", "note": "Here it's the mean C–H stretch of CH₃ on Si.", "r²SCAN+rVV10": 3056.0, "rev-vdW-DF2": 2975.0, "PBEsol": 3003.0}, {"member": "SiMe₃(NMe₂)", "note": "Here it's the mean C–H stretch of CH₃ on Si.", "r²SCAN+rVV10": 3064.0, "rev-vdW-DF2": 2984.0, "PBEsol": 3003.0}], "agreement": {"margin": 10.0, "all methods": {"on_each_member's_sign": {"agree": 2, "disagree": 0}, "on_each_pair's_order": {"agree": 0, "disagree": 0, "too_close_to_tell": 1}}, "rev-vdW-DF2 against r²SCAN+rVV10": {"on_each_member's_sign": {"agree": 2, "disagree": 0}, "on_each_pair's_order": {"agree": 0, "disagree": 0, "too_close_to_tell": 1}, "mean_difference": -80.5, "mean_absolute_difference_as_percent_of_the_mean_size": 2.6, "mean_absolute_difference_in_changes_between_members_as_percent_of_their_mean_size": null}, "PBEsol against r²SCAN+rVV10": {"on_each_member's_sign": {"agree": 2, "disagree": 0}, "on_each_pair's_order": {"agree": 0, "disagree": 0, "too_close_to_tell": 1}, "mean_difference": -57.0, "mean_absolute_difference_as_percent_of_the_mean_size": 1.9, "mean_absolute_difference_in_changes_between_members_as_percent_of_their_mean_size": null}}}, {"quantity": "the harmonic wavenumber of the mean umbrella of CH₃ on N, after the step, in cm⁻¹", "methods_and_checks": ["Plane-wave PAW DFT on slabs in VASP 6.6.1, with each method's force constants at its own minimum, for the atoms around the named group alone. In the quantity's name, M stands for an added group's central atom, A for one of the face's own atoms other than C, N, O or a chalcogen, and Hal for a halogen. A mean is over r²SCAN+rVV10's modes of that motion, by our code's assignment, whatever their phase or intensity, so neither it nor a highest mode need be where a member's band peaks. The other methods' modes are matched to those. Anharmonicity, which these values lack, lowers a stretch of H by about 4%, or more if it's hydrogen-bonded. Against 27 measured bands of groups on oxides and nitrides, mostly as powders or films, r²SCAN+rVV10's wavenumbers (with anharmonicity for stretches of H, and otherwise harmonic) are a median 1.5% off, or 27 cm⁻¹, with 11 too high. 25 are within 6%, and the worst is 9% off. Of 24 differences of 20 cm⁻¹ or more between like bands, 19 have the right sign, and their median error is 60%. 2 more measured bands couldn't be matched with a calculated one. 1 hadn't finished, and couldn't turn the verdict. That missed our marks, which were a median of 2.5%, nine in ten within 6%, four signs in five, and differences to 50%."], "members": [{"member": "SiMe₂(NMe₂)₂", "r²SCAN+rVV10": 1433.0, "rev-vdW-DF2": 1394.0, "PBEsol": 1368.0}, {"member": "SiMe₃(NMe₂)", "r²SCAN+rVV10": 1462.0, "rev-vdW-DF2": 1421.0, "PBEsol": 1400.0}], "agreement": {"margin": 10.0, "all methods": {"on_each_member's_sign": {"agree": 2, "disagree": 0}, "on_each_pair's_order": {"agree": 1, "disagree": 0}}, "rev-vdW-DF2 against r²SCAN+rVV10": {"on_each_member's_sign": {"agree": 2, "disagree": 0}, "on_each_pair's_order": {"agree": 1, "disagree": 0}, "mean_difference": -40.0, "mean_absolute_difference_as_percent_of_the_mean_size": 2.8, "mean_absolute_difference_in_changes_between_members_as_percent_of_their_mean_size": 6.9}, "PBEsol against r²SCAN+rVV10": {"on_each_member's_sign": {"agree": 2, "disagree": 0}, "on_each_pair's_order": {"agree": 1, "disagree": 0}, "mean_difference": -63.5, "mean_absolute_difference_as_percent_of_the_mean_size": 4.4, "mean_absolute_difference_in_changes_between_members_as_percent_of_their_mean_size": 10.3}}}, {"quantity": "the harmonic wavenumber of the mean umbrella of CH₃ on M, after the step, in cm⁻¹", "methods_and_checks": ["Plane-wave PAW DFT on slabs in VASP 6.6.1, with each method's force constants at its own minimum, for the atoms around the named group alone. In the quantity's name, M stands for an added group's central atom, A for one of the face's own atoms other than C, N, O or a chalcogen, and Hal for a halogen. A mean is over r²SCAN+rVV10's modes of that motion, by our code's assignment, whatever their phase or intensity, so neither it nor a highest mode need be where a member's band peaks. The other methods' modes are matched to those. Anharmonicity, which these values lack, lowers a stretch of H by about 4%, or more if it's hydrogen-bonded. Against 27 measured bands of groups on oxides and nitrides, mostly as powders or films, r²SCAN+rVV10's wavenumbers (with anharmonicity for stretches of H, and otherwise harmonic) are a median 1.5% off, or 27 cm⁻¹, with 11 too high. 25 are within 6%, and the worst is 9% off. Of 24 differences of 20 cm⁻¹ or more between like bands, 19 have the right sign, and their median error is 60%. 2 more measured bands couldn't be matched with a calculated one. 1 hadn't finished, and couldn't turn the verdict. That missed our marks, which were a median of 2.5%, nine in ten within 6%, four signs in five, and differences to 50%."], "members": [{"member": "SiMe₂(NMe₂)₂", "note": "Here it's the mean umbrella of CH₃ on Si.", "r²SCAN+rVV10": 1275.0, "rev-vdW-DF2": 1246.0, "PBEsol": 1222.0}, {"member": "SiMe₃(NMe₂)", "note": "Here it's the mean umbrella of CH₃ on Si.", "r²SCAN+rVV10": 1262.0, "rev-vdW-DF2": 1233.0, "PBEsol": 1205.0}], "agreement": {"margin": 10.0, "all methods": {"on_each_member's_sign": {"agree": 2, "disagree": 0}, "on_each_pair's_order": {"agree": 1, "disagree": 0}}, "rev-vdW-DF2 against r²SCAN+rVV10": {"on_each_member's_sign": {"agree": 2, "disagree": 0}, "on_each_pair's_order": {"agree": 1, "disagree": 0}, "mean_difference": -29.0, "mean_absolute_difference_as_percent_of_the_mean_size": 2.3, "mean_absolute_difference_in_changes_between_members_as_percent_of_their_mean_size": 0.0}, "PBEsol against r²SCAN+rVV10": {"on_each_member's_sign": {"agree": 2, "disagree": 0}, "on_each_pair's_order": {"agree": 1, "disagree": 0}, "mean_difference": -55.0, "mean_absolute_difference_as_percent_of_the_mean_size": 4.3, "mean_absolute_difference_in_changes_between_members_as_percent_of_their_mean_size": 30.8}}}]}